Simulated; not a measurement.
{"subject": "Diffusion of one Ru adatom at an A step (with a square microfacet), with Co in every third site of its edge, of Ru(0001)", "series": ["Ru adatoms at an A step (with a square microfacet) of Ru(0001), with a solute in its edge, in which the solute changes"], "substrate": "The cell has CoRu₁₀₇ and one adatom, in 8.07 × 19.12 Å at 90°, and is 24.5 Å high. It was cut from the hcp crystal (a = 2.691 Å in PBEsol, and r²SCAN+rVV10's c/a of 1.577), with close-packed rows along x, and its lowest 54 atoms are held. The slab is the vicinal (1 0 -1 8) face, whose straight steps have no kinks and lie only four or five rows apart. The added element's arrangement is a chosen model, and wasn't compared with others, such as mixed, clustered or misfitted ones. The clean slab was relaxed in each semilocal method, also from one random shake, which found nothing lower by over 0.02 eV. No other reconstruction was tried, whatever the real face does.", "method": {"PBEsol": "Plane-wave PAW in the DFT code, with a cutoff of 420 eV (the middle of a smooth one), 4 × 2 k-points shifted off Γ, Gaussian smearing of 0.15 eV extrapolated to zero, and a dipole correction. Spin is collinear, with a free moment. Each site and saddle is converged to 0.03 eV/Å on DFT's own forces, and each saddle's DFT curvature along its path is negative or nearly zero, unless a doubt says otherwise. Forces had an SCF tolerance of 1e-6 eV an atom, which is looser than the default. Each energy had the default, and the program's search for lower electronic states. In a magnetic slab that search keeps the order of the slab's moments.", "r²SCAN+rVV10": "Converged in the same way at its own lattice constant (+0.2%), with a cutoff of 510 eV. PBEsol's points didn't give its barriers, so it had a search of its own, from those paths.", "RPBE": "Converged in the same way at its own lattice constant (+1.6%), with a cutoff of 420 eV. PBEsol's points didn't give its barriers, so it had a search of its own, from those paths.", "search": "The learned potential PET-OMat-S v1.0.0 and then PET-OMAD-S v1.0.0, corrected to this case's 82 PBEsol points, proposed the structures. From 29 unlike places it found 12 sites and traced 11 paths between sites, and 6 exchanges with one surface atom, of which DFT followed the lowest if it came within about 0.6 eV of the hops. Every energy here is DFT's, but which sites a saddle joins, and the stability of each point in other directions, rest on that corrected potential.", "left_out": "The energies have no zero-point or thermal part, and no spin–orbit coupling. The cell is neutral, and the surface has no defects but those named."}, "known_errors": ["Against 5 measured barriers along steps, r²SCAN+rVV10's median error is 35% (0.27 eV), and against 10 measured Ehrlich–Schwoebel barriers it is 0.15 eV (120% of their mean size), with 0.68 eV the worst. PBEsol's are 39% and 136%, and RPBE's 30% and 98%. Always guessing the median measured value would err by 18% and 0.05 eV (44%), so both miss our marks. It was noticed afterwards that one measured descent probably counts from a trap at the step's brink. Counted so, r²SCAN+rVV10's median error falls to 0.10 eV (85%), which still misses. Real steps have kinks, at which descent can be easier. On flat faces, mostly of metals, r²SCAN+rVV10's barriers have a median error of 26% against 87 measurements, which misses our mark of 20%.", "Against 26 measured adsorption energies of metal atoms, nearly all on metals, r²SCAN+rVV10's median error is 26% (0.53 eV; always guessing the measured median gives 15%), and it binds too strongly in 21. That misses our mark of 10%.", "A harder search from other starts, begun on another potential, was made for 7 random cases of this sort (1 slower one had not ended, and may do worse). It changed none of 27 barriers by over 0.03 eV, and 1 more had a value in only one of the searches. Rearranged structures are only met by chance, and it met one over 0.1 eV below the usual search's lowest in none of those cases.", "In 4 random cases at steps, one more layer with a finer k-mesh and more vacuum changed barriers by a mean of 0.02 eV (4% of their mean size) and at most 0.05 eV, and adsorption energies by a mean of 0.01 eV (1% or less of their mean size) and at most 0.01 eV. It changed one case's Ehrlich–Schwoebel barriers by more, from +0.09 to -0.06 eV by a hop, and from -0.07 to -0.16 by exchange. Wider terraces weren't tried. "], "meanings": "An adsorption energy is from the clean slab and the free atom, and is negative where the atom binds. The terrace's hop runs along the step, between the first and second rows behind the edge's own. A barrier for descending counts from the lowest site at the brink, or from the terrace's if the brink has none. An Ehrlich–Schwoebel barrier is the descent's saddle less that of the terrace's hop. In an exchange the adatom takes the place of an atom of the edge, and pushes it out to the step's foot. Exchange on the terrace and along the foot isn't covered, though on some (100) faces it is the terrace's easier move.", "doubts": ["Some of these results are doubtful; see the notes after them."], "energies_eV": {"barrier for hopping along the step's foot": {"PBEsol": 1.461, "r²SCAN+rVV10": 1.161, "RPBE": 1.253}, "barrier for descending by a hop": {"PBEsol": 1.007, "r²SCAN+rVV10": 0.889, "RPBE": 0.873}, "Ehrlich–Schwoebel barrier, by a hop": {"PBEsol": 0.496}, "barrier for descending by exchange": {"PBEsol": 0.677, "RPBE": 0.584}, "Ehrlich–Schwoebel barrier, by exchange": {"PBEsol": 0.167}, "energy at the step's foot, from the terrace": {"PBEsol": -1.134, "r²SCAN+rVV10": -1.079, "RPBE": -0.9}, "adsorption energy at the step's foot": {"PBEsol": -7.364, "r²SCAN+rVV10": -6.331, "RPBE": -5.682}}, "not_found": ["The barrier for descending by exchange isn't given in r²SCAN+rVV10, as its search took another, lower route than the leading method's, which wasn't confirmed."], "agreement_between_methods": ["The barrier for hopping along the step's foot spans 0.300 eV among these 3 methods, or 23% of their mean size.", "The adsorption energy at the step's foot spans 1.682 eV among these 3 methods, or 26% of their mean size.", "Of descent by a hop and descent by exchange, descent by exchange is lower in PBEsol and RPBE.", "They agree on the sign of each energy that more than one of them gives."], "rates_per_second": {"about": "At 25, 100, 250 and 400 °C, for crossing one copy of that saddle from the site that its barrier counts from, by transition-state theory with no tunnelling or recrossing. Every method takes PBEsol's prefactors, which treat the adatom alone, on a held slab, as a quantum harmonic oscillator. The prefactors haven't been checked against measurements, and an error of 0.1 eV in a barrier changes a rate 49-fold at 25 °C and 5.6-fold at 400 °C.", "hopping on the terrace": {"prefactor": "3.7e12, 3.7e12, 3.6e12, 3.6e12 (from vibrations of 3.6, 3.7 and 6.7 THz at the site, and 4.0 and 6.2 THz across the saddle)", "PBEsol": "7.4e0, 1.6e3, 7.8e5, 2.4e7", "r²SCAN+rVV10": "1.9e2, 2.2e4, 5.1e6, 1.0e8", "RPBE": "2.1e1, 3.8e3, 1.4e6, 3.8e7", "fastest_over_slowest": "26, 14, 6.4, 4.3"}, "hopping along the step's foot": {"prefactor": "7.4e12, 7.3e12, 7.3e12, 7.2e12 (from vibrations of 3.8, 3.9 and 6.2 THz at the site, and 2.4 and 5.4 THz across the saddle)", "PBEsol": "1.5e-12, 1.4e-7, 6.1e-2, 8.3e1", "r²SCAN+rVV10": "1.8e-7, 1.5e-3, 4.7e1, 1.5e4", "RPBE": "4.9e-9, 8.8e-5, 6.2e0, 3.0e3", "fastest_over_slowest": "1.2e5, 1.1e4, 7.8e2, 1.8e2"}, "descending by a hop": {"prefactor": "3.1e12, 3.1e12, 3.1e12, 3.1e12 (from vibrations of 3.5, 3.9 and 6.5 THz at the site, and 4.5 and 6.3 THz across the saddle)", "PBEsol": "3.0e-5, 7.8e-2, 6.2e2, 9.0e4", "r²SCAN+rVV10": "2.9e-3, 3.1e0, 8.5e3, 6.9e5", "RPBE": "5.5e-3, 5.0e0, 1.2e4, 9.0e5", "fastest_over_slowest": "1.8e2, 65, 20, 10"}, "descending by exchange": {"prefactor": "3.7e12, 3.7e12, 3.6e12, 3.6e12 (assumed to be that for hopping on the terrace, so these rates may be tenfold off or more)", "PBEsol": "1.3e1, 2.6e3, 1.1e6, 3.1e7", "RPBE": "5.0e2, 4.7e4, 8.6e6, 1.5e8", "fastest_over_slowest": "37, 18, 7.9, 5"}}, "sites_and_saddles_in_PBEsol": {"terrace site": {"nearest_neighbours_A": "2 Ru at 2.35, 1 Ru at 2.36", "distance_beyond_the_edge's_row_A": -2.96, "height_over_the_edge's_row_A": 1.74, "most_displaced_atom_of_the_slab": "Ru, by 0.15 Å", "adatom's_Bader_charge_e": -0.06, "adatom's_Hirshfeld_moment_muB_along_the_top_layer's": -0.03, "change_in_the_work_function_eV": -0.28, "atoms_around_the_adatom_A": "Ru 0.00 0.00 0.00; Ru -1.46 1.18 -1.41; Ru 1.46 1.18 -1.41; Ru 0.00 -1.30 -1.96; Co 0.00 3.27 -1.10; Ru 2.70 -1.17 -1.98; Ru -2.70 -1.17 -1.98; Ru 0.00 0.81 -3.67"}, "saddle on the terrace": {"nearest_neighbours_A": "1 Ru at 2.29, 1 Ru at 2.30, 1 Ru at 2.67", "distance_beyond_the_edge's_row_A": -3.47, "height_over_the_edge's_row_A": 1.79, "most_displaced_atom_of_the_slab": "Ru, by 0.23 Å", "adatom's_Bader_charge_e": -0.07, "adatom's_Hirshfeld_moment_muB_along_the_top_layer's": 0.37, "change_in_the_work_function_eV": -0.24, "adatom's_rough_share_of_the_motion_along_the_path": 0.86, "atoms_around_the_adatom_A": "Ru 0.00 0.00 0.00; Ru 0.55 1.79 -1.32; Ru -0.99 -0.82 -1.91; Ru 1.80 -0.70 -1.84; Ru -2.25 1.62 -1.40; Ru 3.17 1.64 -1.42; Ru 0.41 -2.96 -2.44; Ru -0.90 1.30 -3.59; Ru -0.92 3.83 -0.98; Ru -3.64 -0.68 -1.95"}, "site at the brink": {"energy_over_the_terrace_site_eV": 0.182, "nearest_neighbours_A": "2 Ru at 2.34, 1 Ru at 2.38", "distance_beyond_the_edge's_row_A": -0.53, "height_over_the_edge's_row_A": 1.62, "most_displaced_atom_of_the_slab": "Ru, by 0.26 Å", "adatom's_Bader_charge_e": -0.09, "adatom's_Hirshfeld_moment_muB_along_the_top_layer's": -0.11, "change_in_the_work_function_eV": -0.22, "atoms_around_the_adatom_A": "Ru 0.00 0.00 0.00; Ru -1.54 1.05 -1.42; Ru 1.54 1.06 -1.42; Ru 0.00 -1.43 -1.90; Ru 2.70 -1.27 -1.91; Ru -2.70 -1.27 -1.91; Ru 0.00 0.68 -3.51"}, "saddle of the descent by a hop": {"energy_over_the_terrace_site_eV": 1.188, "nearest_neighbours_A": "2 Ru at 2.24", "distance_beyond_the_edge's_row_A": 0.86, "height_over_the_edge's_row_A": 1.41, "most_displaced_atom_of_the_slab": "Ru, by 0.20 Å", "adatom's_Bader_charge_e": -0.01, "adatom's_Hirshfeld_moment_muB_along_the_top_layer's": -0.18, "change_in_the_work_function_eV": -0.21, "adatom's_rough_share_of_the_motion_along_the_path": 0.89, "atoms_around_the_adatom_A": "Ru 0.00 0.00 0.00; Ru 1.55 -0.49 -1.54; Ru -1.55 -0.49 -1.54; Ru 0.00 -2.61 -1.97; Ru 0.00 -0.70 -3.62; Ru 1.36 1.59 -3.13; Ru -1.36 1.59 -3.13"}, "saddle of the descent by exchange": {"energy_over_the_terrace_site_eV": 0.859, "nearest_neighbours_A": "1 Ru at 2.27, 1 Ru at 2.37, 1 Ru at 2.45", "distance_beyond_the_edge's_row_A": -0.41, "height_over_the_edge's_row_A": 1.18, "most_displaced_atom_of_the_slab": "Ru, by 1.28 Å, with its neighbours 1 Ru at 2.27, 1 Co at 2.31, 1 Ru at 2.38, 1 Ru at 2.63 Å", "adatom's_Bader_charge_e": -0.06, "adatom's_Hirshfeld_moment_muB_along_the_top_layer's": -0.26, "change_in_the_work_function_eV": -0.12, "adatom's_rough_share_of_the_motion_along_the_path": 0.45, "atoms_around_the_adatom_A": "Ru 0.00 0.00 0.00; Ru 1.36 1.63 -0.78; Ru -0.78 -1.63 -1.54; Ru -2.11 0.70 -1.03; Ru 1.93 -1.50 -1.46; Ru -0.75 0.47 -3.15; Co 3.41 0.61 -1.09; Ru 1.92 0.49 -3.09; Ru 0.56 2.81 -2.69; Ru -3.46 -1.51 -1.52; Ru 0.57 -1.80 -3.68"}, "site at the step's foot": {"energy_over_the_terrace_site_eV": -1.134, "nearest_neighbours_A": "2 Ru at 2.45, 2 Ru at 2.57, 1 Ru at 2.62", "distance_beyond_the_edge's_row_A": 2.26, "height_over_the_edge's_row_A": -0.05, "most_displaced_atom_of_the_slab": "Ru, by 0.07 Å", "adatom's_Bader_charge_e": -0.04, "adatom's_Hirshfeld_moment_muB_along_the_top_layer's": 0.0, "change_in_the_work_function_eV": -0.07, "atoms_around_the_adatom_A": "Ru 0.00 0.00 0.00; Ru -1.40 -0.13 -2.00; Ru 1.40 -0.13 -2.00; Ru -1.32 -2.15 -0.44; Ru 1.32 -2.15 -0.44; Ru 0.00 2.13 -1.52; Ru 0.00 -2.43 -2.55; Ru -2.70 2.14 -1.57; Ru 2.70 2.14 -1.57; Ru 0.00 1.10 -3.93"}, "saddle along the step's foot": {"energy_over_the_terrace_site_eV": 0.327, "nearest_neighbours_A": "1 Ru at 2.29, 1 Co at 2.36", "distance_beyond_the_edge's_row_A": 2.38, "height_over_the_edge's_row_A": 0.06, "most_displaced_atom_of_the_slab": "Ru, by 0.12 Å", "adatom's_Bader_charge_e": -0.02, "adatom's_Hirshfeld_moment_muB_along_the_top_layer's": 1.25, "change_in_the_work_function_eV": -0.09, "adatom's_rough_share_of_the_motion_along_the_path": 0.94, "atoms_around_the_adatom_A": "Ru 0.00 0.00 0.00; Ru 0.00 -0.21 -2.28; Co 0.00 -2.27 -0.65; Ru 1.33 2.01 -1.66; Ru -1.33 2.01 -1.66; Ru 2.68 -0.18 -2.14; Ru -2.68 -0.18 -2.14; Ru 2.66 -2.28 -0.56; Ru -2.66 -2.28 -0.56; Ru 1.34 -2.49 -2.70; Ru -1.34 -2.49 -2.70"}}, "clean_surface": {"work_function_eV": {"PBEsol": 4.85, "r²SCAN+rVV10": 4.82, "RPBE": 4.55}, "largest_Hirshfeld_moment_of_an_atom_muB": {"PBEsol": 1.37, "r²SCAN+rVV10": 2.08, "RPBE": 1.7}}, "free_atom": {"moment_muB": {"PBEsol": 4.0, "r²SCAN+rVV10": 4.0, "RPBE": 4.0}}, "notes_on_the_results": {"doubts": ["The separate search in r²SCAN+rVV10 gave a lower barrier for hopping along the step's foot. Its saddle isn't quite PBEsol's, so the difference may be a missed path's, and not the functional's.", "For the site at the step's foot, the program warned in r²SCAN+rVV10 that it couldn't confirm the electronic state as the lowest.", "The methods give the adatom unlike spins at its lowest site, with 0.0 μB in PBEsol, 1.0 μB in r²SCAN+rVV10 and 0.0 μB in RPBE."]}, "run_times": ["r²SCAN+rVV10 relaxation of a bulk metal in the DFT code (2 atoms): 12 s on 8 vCPUs (AMD EPYC).", "r²SCAN+rVV10 relaxation of a clean slab (108 atoms): 383 s on one H100.", "PBEsol relaxation of a bulk metal in the DFT code (2 atoms): 8 s on 8 vCPUs (AMD EPYC).", "PBEsol relaxation of a clean slab, 2 runs (108 atoms): 17 to 41 s each on one H100.", "search for sites and paths on the learned potential PET-OMat-S v1.0.0 (109 atoms): 386 s on 8 vCPUs (AMD EPYC).", "PBEsol single points that steer the search in the DFT code, 14 runs (109 atoms): 29 to 51 s each on one H100.", "search for sites and paths on the learned potential PET-OMAD-S v1.0.0, corrected to the DFT points so far, 9 runs (109 atoms): 242 to 1,547 s each on 8 vCPUs (AMD EPYC, Intel Xeon).", "PBEsol points that settle a minimum, and its search for lower states, in the DFT code, 6 runs (109 atoms): 39 to 66 s each on one H100.", "PBEsol points that settle a saddle, and its search for lower states, in the DFT code, 9 runs (109 atoms): 58 to 154 s each on one H100.", "PBEsol single point of a clean slab, with the search for lower states, in the DFT code (108 atoms): 36 s on one H100.", "PBEsol states of a free atom in the DFT code (1 atoms): 14 s on 8 vCPUs (AMD EPYC).", "PBEsol single points for the adatom's vibrations in the DFT code, 6 runs (109 atoms): 40 to 74 s each on one H100.", "r²SCAN+rVV10 single point of a clean slab, with the search for lower states, in the DFT code (108 atoms): 188 s on one H100.", "r²SCAN+rVV10 states of a free atom in the DFT code (1 atoms): 43 s on 8 vCPUs (AMD EPYC).", "r²SCAN+rVV10 points that settle a minimum, and its search for lower states, in the DFT code, 5 runs (109 atoms): 234 to 468 s each on one H100.", "r²SCAN+rVV10 points that settle a saddle, and its search for lower states, in the DFT code, 17 runs (109 atoms): 212 to 450 s each on one H100.", "r²SCAN+rVV10 single points that steer the search in the DFT code, 15 runs (109 atoms): 67 to 189 s each on one H100.", "search for sites and paths on the learned potential PET-OMAD-S v1.0.0, corrected to the DFT points so far, 2 runs (109 atoms): 588 to 926 s each on 16 vCPUs (AMD EPYC, Intel Xeon).", "search for sites and paths on the learned potential PET-OMat-S v1.0.0, corrected to the DFT points so far, 5 runs (109 atoms): 281 to 556 s each on 16 vCPUs (AMD EPYC, Intel Xeon).", "RPBE relaxation of a bulk metal in the DFT code (2 atoms): 8 s on 8 vCPUs (AMD EPYC).", "RPBE relaxation of a clean slab, 2 runs (108 atoms): 20 to 38 s each on one H100.", "RPBE single point of a clean slab, with the search for lower states, in the DFT code (108 atoms): 42 s on one H100.", "RPBE states of a free atom in the DFT code (1 atoms): 16 s on 8 vCPUs (AMD EPYC).", "RPBE points that settle a minimum, and its search for lower states, in the DFT code, 4 runs (109 atoms): 42 to 81 s each on one H100.", "RPBE points that settle a saddle, and its search for lower states, in the DFT code, 11 runs (109 atoms): 62 to 181 s each on one H100.", "RPBE single points that steer the search in the DFT code, 8 runs (109 atoms): 19 to 43 s each on one H100.", "search for sites and paths on the learned potential PET-OMat-S v1.0.0, corrected to the DFT points so far, 2 runs (109 atoms): 277 to 360 s each on 8 vCPUs (AMD EPYC, Intel Xeon)."]}